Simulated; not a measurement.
{"formula": "Ca(VO)2(PO4)2·4H2O", "space_group": "P1", "property": "a calculation that gave no result", "of": {"calculation": "magnetocrystalline anisotropy", "settings": {"functional": "r2SCAN", "self-consistent": false}}, "method": {"name": "magnetocrystalline anisotropy, for the crystal as relaxed in r²SCAN+U (U = 1 eV on V)", "program": "dft"}, "notes": ["The remaining notes are on the crystal's structure and ground state.", "r²SCAN+U can choose the wrong magnetic order, or give one to a crystal that really has none.", "A U can give moments to a compound with one d electron that really has none, as it does the metal SrVO₃, and VO₂, whose ions really pair."], "caution": "The crystal's structure or ground state is in some doubt; see the notes after the results.", "structure": {"cell": {"a": 6.343, "b": 6.34, "c": 6.599, "alpha": 107.06, "beta": 94.07, "gamma": 89.69}, "sites": [["Ca", "1a", -0.0139, -0.0087, -0.0114], ["V", "1a", 0.2022, 0.5293, 0.6233], ["V", "1a", 0.6919, 0.9619, 0.4438], ["H", "1a", 0.105, 0.5558, 0.0434], ["H", "1a", 0.2954, 0.7223, 0.1273], ["H", "1a", 0.3349, 0.213, 0.9181], ["H", "1a", 0.3435, 0.2817, 1.1697], ["H", "1a", 0.6017, 0.751, 0.9455], ["H", "1a", 0.5429, 0.9937, 0.0551], ["H", "1a", 0.8158, 0.4645, 0.1584], ["H", "1a", 0.832, 0.3973, 0.9085], ["P", "1a", 0.1925, 0.9972, 0.5222], ["P", "1a", 0.693, 0.4976, 0.5391], ["O", "1a", 0.1684, 0.8551, 0.6732], ["O", "1a", 0.196, 0.4569, 0.3707], ["O", "1a", 0.1979, 0.6583, 0.0023], ["O", "1a", 0.2219, 0.234, 0.6719], ["O", "1a", 0.3417, 0.1561, 0.0416], ["O", "1a", 0.381, 0.9239, 0.3871], ["O", "1a", 0.514, 0.5717, 0.691], ["O", "1a", 0.6488, 0.8797, 0.0658], ["O", "1a", 0.6643, 0.2572, 0.404], ["O", "1a", 0.702, 0.6322, 0.3789], ["O", "1a", 0.7367, 0.0217, 0.6969], ["O", "1a", 0.893, 0.3737, 0.0393], ["O", "1a", 0.8966, 0.5358, 0.6895], ["O", "1a", 0.9959, 0.9732, 0.3638]], "relaxed_in": "r²SCAN+U (U = 1 eV on V)", "starting_structure": "a measured one from the Crystallography Open Database"}, "ground_state": {"method": "r²SCAN+U", "program": "dft", "energy_above_hull_meV_per_atom": 0, "magnetic_order": "ferromagnetic", "kind_of_order_is_decided_in_this_method": false}, "notes_on_the_results": {"notes": ["The anisotropy is not settled, since second variation couldn't be solved, and self-consistent runs alone aren't made for an order of so low a symmetry. The finest k-mesh has 36 points, with a smearing of 0.05 eV.", "The remaining notes are on the crystal's structure and ground state.", "The magnetic order is undecided, since the lowest states are too close to rank with confidence."]}, "run_times": {"this_calculation": ["r²SCAN single point with force-theorem magnetic anisotropy, stopped by an error (27 atoms, 36 k-points, spin-polarised): 60 s on 16 vCPUs (AMD EPYC).", "r²SCAN single point (27 atoms, 36 k-points, spin-polarised): 28 s on 16 vCPUs (AMD EPYC).", "pymatgen, Ewald sums of magnetic dipoles: 1 s on 4 vCPUs (AMD EPYC).", "Together these used 24 vCPU-minutes."]}}